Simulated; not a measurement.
{"formula": "V2Te3", "space_group": "C2/m", "property": "magnetocrystalline anisotropy and orbital moments", "method": {"name": "r²SCAN with spin–orbit coupling, by second variation with a local stand-in for r²SCAN's exchange–correlation kernel in the spins' response", "program": "dft", "known_error": "On 20 ferromagnetic metals in our tests, given their measured structures and orders, it had the measured easy direction for 15 and the anisotropy constant within a factor of two for 10, but another order can reverse its sign."}, "notes": ["These values belong to the calculated collinear order, which may well not be the real one, and another order would have others.", "In the calculated order, spins are opposed in all of the V1–V2 pairs at 3.19 Å and in all of the V1–V1 pairs at 3.72 Å. An element's sites are numbered as they come in the structure. The real crystal's pattern can be another.", "Orbital moments are means over a site's atoms, within atomic spheres, in second variation, and positive where parallel to the atom's spin.", "The finest k-mesh has 4,860 points, with 138 empty bands and a smearing of 0.1 eV.", "The anisotropy is for 0 K, and includes the dipolar energy. We haven't tested the orbital moments against measurements.", "The remaining notes are on the crystal's structure and ground state.", "r²SCAN+rVV10 can give a metal moments that are too large, or that the real one lacks, and can choose the wrong order.", "r²SCAN's large moments on V made several metals' volumes over 5% too large in our tests."], "caution": "Some of these results are doubtful; see the notes after them.", "values": {"anisotropy_constant_MJ_per_m3": 1.33, "anisotropy_energy_meV_per_magnetic_atom": 0.5, "easy_axis": "[0.73 0 1]", "hard_axis": "b", "direction_is_clear_of_the_k_point_error": true, "orbital_moments_μB": {"spins along [0.73 0 1]": {"V1": -0.02, "V2": -0.013, "Te2": 0.001}, "spins along [3 0 −4]": {"V1": -0.032, "V2": -0.026, "Te2": 0.003}}}, "structure": {"cell": {"a": 13.894, "b": 4.109, "c": 10.223, "beta": 123.62}, "sites": [["V", "4i", 0.1283, 0, 0.3449], ["V", "4i", 0.2476, 0, 0.1537], ["Te", "4i", 0.1134, 0, 0.8292], ["Te", "4i", 0.3663, 0, 0.4752], ["Te", "4i", 0.3878, 0, 0.8521]], "relaxed_in": "r²SCAN+rVV10", "starting_structure": "a calculated one from the Alexandria database"}, "ground_state": {"method": "r²SCAN+rVV10", "program": "dft", "energy_above_hull_meV_per_atom": 36, "magnetic_order": "antiferromagnetic"}, "notes_on_the_results": {"notes": ["Spin–orbit coupling is added to the collinear state by second variation. In r²SCAN the spin moments within atomic spheres are V1 ±2.20, V2 ±2.15, Te2 ±0.06 μB.", "The easiest direction is [0.73 0 1]. Spins along [3 0 −4] cost 0.50 meV per magnetic atom more, and along b, the hardest, 1.22. The barrier between the first two is K = 1.33 MJ/m³, to within about 0.17 from the k-points and their smearing.", "In meV per magnetic atom, the energy along [3 0 −4] less that along [0.73 0 1] is made of +0.49 from spin–orbit coupling in second variation and +0.02 from the dipolar fields of every atom's moment (without a sample's shape). Half the change in each element's spin–orbit energy is V +0.05, Te +0.35. That splits what two elements cause together equally between them, and would add up to the first part if second order were exact.", "The DFT code's own check of how the spins respond is poor here, so second variation may be far off a self-consistent result.", "The remaining notes are on the crystal's structure and ground state.", "The crystal's relaxation moved far from the starting structure.", "The crystal's strongest bonds, judged by their lengths, formed layers before its relaxation, and now form a three-dimensional network.", "Another structure of this formula, one built by analogy in space group P-1, lies 31 meV per atom below the crystal."]}, "run_times": {"this_property": ["r²SCAN single point with force-theorem magnetic anisotropy, 3 runs (10 atoms, 180 k-points, spin-polarised): from 85 s to 40 min (4,860-point k-mesh for the non-self-consistent bands) on 16 vCPUs, summing to 54 min.", "pymatgen, Ewald sums of magnetic dipoles: 1 s on 4 vCPUs (AMD EPYC).", "Together these used 14 vCPU-hours."]}}